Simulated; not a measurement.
{"material": "amorphous SiO₂/largely crystalline HfO₂ with an oxide layer of 75% Dy and 25% Ba", "family": "dipole layers between amorphous silica and largely crystalline hafnia", "design": {"dopant": "Dy", "codopant": "Ba", "share": 25}, "added_cations_1e14_per_cm2": {"Ba": 1.81, "Dy": 5.44}, "method": "Learned potentials made this structure. NEP89 quenched the two films, and PET-MAD relaxed them, and then, with every mass set to 25 u, melted the middle of the stack at 5000 K, held it at 3200 K for 4.5 ps, cooled it to 1400 K in 9 ps and then to 100 K, and relaxed it. r²SCAN in our DFT code at 500 eV (PAW, Γ point, dipole correction) then relaxed it for up to 12 steps, towards 0.12 eV/Å. Atoms tagged 0 stayed where the potentials put them, and those tagged 2 moved as one body. The undoped stacks' and crystalline oxides' values were calculated beforehand in our DFT code, with the same PAW files. A threshold shift is the vacuum step of a blank, which is the same stack with a layer of HfO₂, less this stack's. The learned potential is poor for open 4f shells, so it melted Y in place of Dy, and only the DFT relaxation tells the two apart. There Dy is trivalent, with its 4f electrons held in the core, so their levels are left out of the gap.", "check_against_measurements": "This method missed its check: for six elements, differences between mean shifts were 0.32 V off, where 0.25 was allowed and predicting no change gives 0.44. That supports a large change's direction, and not its size. The other quantities are unchecked. No measured shift was compared for Ba. Measured with Dy alone, in other stacks: about −0.25 V from a 1 nm cap, of which an unknown share reached the interface (Van Elshocht et al., Journal of Vacuum Science and Technology B 27, 209, 2009).", "limits": "There is no silicon channel, gate metal or fixed charge, and the layer was put at the interface by hand. The potentials have no explicit long-range electrostatics. PET-MAD's energies favour large dipoles more than r²SCAN's do, so it probably exaggerates differences between layers. The slab's free faces can set its gap. The melt's height is fixed by an assumed volume for each oxide, which the added thickness mostly repeats.", "note": "This is one small glass. Its step scatters from glass to glass by 0.6 to 1.2 V, depending on the layer, so only the mean of many is a prediction. A state's shares are as our DFT code divides it among the atoms, and another division would give other shares.", "caution": "Some of these results are doubtful; see the notes after them.", "zero_of_the_shifts": "The blank only adds HfO₂ to HfO₂, which should shift nothing, yet its vacuum step lies 0.26 ± 0.05 V from that of the stack with no layer, for an unknown cause. So the zero of these shifts is unsure by about that much, and those from the blank were mostly more negative than the measured ones.", "threshold_shift_of_all_cells_V": {"mean": -0.667, "standard_error": 0.075, "cells": 128, "mean_from_the_stack_with_no_layer": -0.402}, "r2SCAN": {"vacuum_step_hafnia_less_silica_eV": -1.018, "slab_gap_eV": 4.312, "highest_filled_state_shares": {"Si": 0.0, "O": 0.94, "Hf": 0.04, "Ba": 0.01, "Dy": 0.02}, "lowest_empty_state_shares": {"Si": 0.0, "O": 0.41, "Hf": 0.58, "Ba": 0.0, "Dy": 0.01}, "threshold_shift_V": -0.4, "largest_force_left_eV_per_angstrom": 0.368, "dopants": {"Ba": {"effective_coordination_number": 5.75, "oxygen_bond_angstrom": 2.731, "share_of_its_oxygens_on_Si": 0.73, "share_of_its_oxygens_on_Hf": 0.27}, "Dy": {"effective_coordination_number": 5.51, "oxygen_bond_angstrom": 2.276, "share_of_its_oxygens_on_Si": 0.43, "share_of_its_oxygens_on_Hf": 0.57}}, "Si_O_Si_bridges": 43, "oxygens_on_one_Si": 11, "O_O_bonds": 0}, "structure_from_the_learned_potentials": {"cell_angstrom": [10.5, 10.5, 29.0], "elements": "Si O O Si Si Si Si O O Si Si O Si O O O O O O Si O O Si O O O O Si O Si O Si O O O O O O Si O O O Si O Si O Si Si O Si O Si Si O O Si O O O O O O O Si O Si O O O O O O O O O Hf Hf Hf O O O Hf O Hf O Hf O Hf Hf Hf O O O Hf O O Hf Hf O O Hf Hf O O O Hf O O Hf O O Hf O O O O O Hf Hf O O Hf O O Hf O O Hf Hf O O O O O O O O O O O Hf O O O O O Ba Dy Dy Dy O O Dy O O Dy Dy Ba O O O O O", "tags": "0001100000110101011101100110010111110111010011111000110111100100101010101212122222122221221121121121212111221112112121221122122221112112112111221111111111111111111", "positions_angstrom": [[0.76, 0.581, 5.794], [4.452, 4.374, 7.959], [8.65, 3.185, 6.683], [4.359, 3.579, 13.175], [9.924, 5.347, 10.208], [4.683, 7.5, 6.493], [5.706, 1.906, 5.886], [0.191, 9.733, 6.5], [2.17, 0.05, 5.141], [8.631, 1.666, 6.094], [6.144, 7.198, 10.412], [6.14, 5.801, 11.172], [9.533, 9.768, 7.643], [0.841, 3.205, 13.203], [4.379, 6.017, 5.88], [0.756, 4.74, 11.028], [1.183, 1.844, 6.719], [1.728, 1.811, 11.157], [8.729, 5.671, 11.279], [7.975, 1.91, 12.218], [5.341, 3.475, 5.621], [5.65, 10.211, 9.426], [7.204, 5.04, 12.169], [3.704, 10.429, 7.396], [3.813, 7.754, 7.849], [4.141, 2.232, 12.211], [10.349, 6.822, 9.575], [9.352, 4.511, 7.286], [2.787, 3.875, 5.983], [1.394, 4.621, 12.544], [4.206, 8.718, 5.502], [3.882, 9.177, 16.52], [10.297, 9.539, 9.094], [9.363, 7.298, 15.067], [7.489, 6.205, 13.356], [7.272, 0.757, 11.25], [7.197, 1.58, 5.343], [4.552, 7.598, 10.297], [3.205, 4.397, 9.012], [6.874, 8.533, 11.12], [8.646, 0.603, 7.336], [3.572, 3.779, 10.427], [1.56, 3.396, 6.93], [2.054, 3.38, 8.475], [3.263, 7.414, 9.313], [3.021, 4.563, 12.883], [0.349, 8.31, 10.048], [3.275, 2.232, 10.829], [2.039, 8.32, 9.92], [7.62, 7.162, 7.642], [9.89, 1.242, 5.1], [4.726, 0.668, 8.426], [6.152, 10.089, 11.011], [1.978, 3.03, 18.138], [8.622, 8.436, 7.639], [0.656, 1.733, 12.434], [6.993, 6.904, 9.085], [3.804, 1.362, 9.582], [5.821, 4.311, 13.129], [9.582, 4.357, 8.882], [0.354, 4.46, 6.651], [10.488, 8.539, 11.61], [4.675, 0.869, 5.166], [4.265, 4.461, 6.335], [9.585, 1.612, 12.044], [3.661, 10.243, 5.771], [2.707, 5.905, 9.245], [8.454, 5.859, 7.057], [0.745, 5.827, 13.394], [5.608, 1.663, 7.503], [4.442, 2.903, 14.643], [6.298, 7.531, 6.755], [2.346, 5.105, 19.565], [6.542, 1.46, 23.898], [7.525, 1.498, 19.922], [5.104, 1.459, 22.372], [6.162, 1.552, 18.372], [10.359, 4.954, 22.368], [6.216, 10.208, 22.085], [8.987, 4.953, 23.836], [3.69, 6.714, 21.892], [10.354, 1.458, 22.369], [7.644, 9.279, 14.507], [5.101, 8.46, 22.377], [3.688, 10.212, 21.889], [7.689, 10.207, 23.47], [8.948, 3.198, 21.884], [3.587, 6.696, 19.868], [7.692, 6.706, 23.47], [7.692, 3.203, 23.468], [7.523, 6.786, 17.88], [9.777, 9.748, 18.06], [3.731, 8.464, 23.849], [0.739, 4.784, 18.374], [7.265, 3.231, 18.085], [8.942, 6.708, 21.885], [3.328, 10.272, 19.771], [8.658, 10.119, 19.785], [1.29, 8.459, 23.897], [10.065, 5.011, 20.222], [2.439, 6.708, 23.474], [8.545, 3.306, 19.798], [6.225, 3.207, 22.076], [10.162, 8.484, 20.209], [10.035, 1.313, 20.175], [3.424, 3.186, 19.699], [0.976, 3.206, 22.077], [6.548, 4.955, 23.897], [0.658, 1.514, 18.511], [4.388, 10.038, 17.921], [4.818, 4.887, 20.245], [2.441, 3.206, 23.471], [1.828, 10.389, 18.314], [2.314, 8.294, 19.715], [0.968, 6.708, 22.084], [4.762, 8.53, 20.273], [0.966, 10.209, 22.083], [8.832, 6.764, 19.675], [2.437, 10.21, 23.474], [8.983, 8.458, 23.84], [4.773, 6.615, 18.323], [10.155, 5.506, 15.064], [3.732, 1.459, 23.846], [3.697, 3.205, 21.888], [6.044, 4.974, 18.356], [6.217, 6.709, 22.086], [1.295, 4.956, 23.897], [10.353, 8.459, 22.369], [5.108, 4.956, 22.373], [8.55, 4.466, 15.209], [4.769, 3.196, 18.2], [7.626, 8.395, 20.037], [8.938, 10.209, 21.883], [7.534, 5.089, 19.835], [4.823, 1.32, 20.034], [6.543, 8.458, 23.9], [2.509, 8.338, 16.835], [10.376, 1.31, 16.62], [1.29, 1.462, 23.898], [9.926, 3.271, 18.388], [0.932, 8.532, 18.295], [7.378, 1.666, 13.711], [3.736, 4.957, 23.842], [8.982, 1.453, 23.842], [10.419, 6.718, 18.231], [0.946, 4.923, 16.395], [2.499, 9.092, 12.834], [5.841, 0.058, 14.39], [7.104, 6.833, 15.634], [8.64, 0.118, 16.295], [1.157, 0.592, 13.426], [7.302, 10.27, 18.135], [6.664, 3.342, 15.268], [6.568, 1.283, 16.24], [6.008, 5.124, 16.33], [8.736, 7.961, 12.953], [6.066, 8.435, 18.491], [2.165, 2.067, 15.509], [7.725, 3.472, 11.818], [2.296, 1.516, 20.113], [3.71, 10.17, 15.223], [5.337, 8.412, 16.165], [5.11, 10.052, 12.251]]}, "structure_after_r2SCAN": {"cell_angstrom": [10.5, 10.5, 29.0], "elements": "Si O O Si Si Si Si O O Si Si O Si O O O O O O Si O O Si O O O O Si O Si O Si O O O O O O Si O O O Si O Si O Si Si O Si O Si Si O O Si O O O O O O O Si O Si O O O O O O O O O Hf Hf Hf O O O Hf O Hf O Hf O Hf Hf Hf O O O Hf O O Hf Hf O O Hf Hf O O O Hf O O Hf O O Hf O O O O O Hf Hf O O Hf O O Hf O O Hf Hf O O O O O O O O O O O Hf O O O O O Ba Dy Dy Dy O O Dy O O Dy Dy Ba O O O O O", "tags": "0001100000110101011101100110010111110111010011111000110111100100101010101212122222122221221121121121212111221112112121221122122221112112112111221111111111111111111", "positions_angstrom": [[0.76, 0.581, 5.794], [4.452, 4.374, 7.959], [8.65, 3.185, 6.683], [4.442, 3.312, 13.165], [9.955, 5.328, 10.2], [4.683, 7.5, 6.493], [5.706, 1.906, 5.886], [0.191, 9.733, 6.5], [2.17, 0.05, 5.141], [8.631, 1.666, 6.094], [6.104, 7.106, 10.355], [6.099, 5.71, 11.108], [9.533, 9.768, 7.643], [0.66, 3.053, 13.086], [4.379, 6.017, 5.88], [0.772, 4.784, 11.1], [1.183, 1.844, 6.719], [1.706, 1.868, 10.988], [8.712, 5.623, 11.208], [7.986, 1.815, 11.961], [5.341, 3.475, 5.621], [5.643, 10.107, 9.276], [7.158, 4.886, 12.05], [3.704, 10.429, 7.396], [3.813, 7.754, 7.849], [4.168, 2.075, 12.091], [10.356, 6.786, 9.511], [9.352, 4.511, 7.286], [2.787, 3.875, 5.983], [1.332, 4.485, 12.644], [4.206, 8.718, 5.502], [3.864, 8.629, 16.115], [10.293, 9.53, 9.087], [9.274, 7.441, 15.057], [7.495, 5.986, 13.258], [7.207, 0.666, 11.07], [7.197, 1.58, 5.343], [4.514, 7.509, 10.282], [3.205, 4.393, 9.01], [6.862, 8.439, 11.004], [8.646, 0.603, 7.336], [3.594, 3.792, 10.428], [1.56, 3.396, 6.93], [2.054, 3.38, 8.475], [3.235, 7.386, 9.285], [2.968, 4.199, 13.052], [0.332, 8.272, 10.002], [3.266, 2.231, 10.759], [2.019, 8.3, 9.877], [7.62, 7.162, 7.642], [9.89, 1.242, 5.1], [4.726, 0.668, 8.426], [6.124, 9.97, 10.844], [1.861, 2.321, 17.764], [8.622, 8.436, 7.639], [0.604, 1.644, 12.201], [6.964, 6.805, 9.043], [3.825, 1.369, 9.539], [5.813, 4.166, 13.03], [9.582, 4.357, 8.882], [0.354, 4.46, 6.651], [10.462, 8.438, 11.558], [4.675, 0.869, 5.166], [4.265, 4.461, 6.335], [9.572, 1.522, 11.686], [3.661, 10.243, 5.771], [2.661, 5.888, 9.202], [8.454, 5.859, 7.057], [0.728, 5.677, 13.558], [5.608, 1.663, 7.503], [4.722, 2.37, 14.476], [6.298, 7.531, 6.755], [2.25, 4.406, 19.173], [6.438, 0.772, 23.473], [7.429, 0.854, 19.474], [5.0, 0.771, 21.948], [6.086, 0.873, 17.95], [10.256, 4.266, 21.943], [6.112, 9.52, 21.661], [8.883, 4.265, 23.412], [3.586, 6.026, 21.468], [10.25, 0.77, 21.945], [7.504, 9.201, 13.959], [4.998, 7.772, 21.953], [3.584, 9.524, 21.465], [7.585, 9.519, 23.046], [8.844, 2.51, 21.46], [3.454, 6.019, 19.463], [7.588, 6.018, 23.046], [7.589, 2.515, 23.044], [7.41, 6.148, 17.588], [9.774, 9.231, 17.727], [3.627, 7.776, 23.425], [0.679, 4.061, 17.972], [7.183, 2.631, 17.642], [8.838, 6.02, 21.461], [3.247, 9.626, 19.375], [8.559, 9.466, 19.376], [1.186, 7.771, 23.473], [9.975, 4.382, 19.749], [2.335, 6.02, 23.05], [8.467, 2.643, 19.371], [6.121, 2.519, 21.652], [10.071, 7.741, 19.73], [9.926, 0.658, 19.755], [3.314, 2.475, 19.312], [0.872, 2.518, 21.652], [6.444, 4.267, 23.473], [0.492, 0.781, 18.02], [4.353, 9.455, 17.542], [4.705, 4.21, 19.845], [2.337, 2.518, 23.047], [1.78, 9.74, 17.92], [2.202, 7.596, 19.248], [0.864, 6.02, 21.66], [4.63, 7.853, 19.874], [0.862, 9.521, 21.659], [8.704, 6.11, 19.256], [2.333, 9.522, 23.049], [8.879, 7.77, 23.416], [4.667, 5.953, 17.955], [10.173, 5.586, 15.308], [3.628, 0.771, 23.422], [3.594, 2.517, 21.464], [5.913, 4.318, 18.058], [6.113, 6.021, 21.662], [1.192, 4.268, 23.473], [10.249, 7.771, 21.945], [5.004, 4.268, 21.949], [8.605, 4.49, 15.246], [4.685, 2.507, 17.832], [7.527, 7.739, 19.686], [8.835, 9.521, 21.459], [7.431, 4.402, 19.492], [4.738, 0.636, 19.65], [6.439, 7.77, 23.476], [2.449, 7.813, 16.355], [10.309, 0.65, 16.131], [1.186, 0.774, 23.474], [9.819, 2.591, 17.931], [0.868, 7.927, 17.844], [7.492, 1.582, 13.48], [3.632, 4.269, 23.418], [8.878, 0.765, 23.418], [10.318, 6.075, 17.544], [1.033, 4.29, 16.039], [2.486, 8.921, 12.683], [5.736, 0.058, 13.988], [6.868, 6.267, 15.369], [8.593, -0.682, 15.837], [1.13, 0.462, 13.124], [7.238, 9.561, 17.737], [7.003, 2.866, 15.261], [6.639, 0.721, 15.93], [5.886, 4.52, 16.031], [8.682, 7.786, 12.805], [5.95, 7.791, 18.148], [2.132, 1.882, 15.169], [7.677, 3.371, 11.571], [2.208, 0.831, 19.75], [3.79, 9.697, 14.882], [5.238, 7.736, 15.875], [4.988, 9.937, 11.969]]}, "notes_on_the_results": {"known_limit": "Where our DFT code holds a lanthanide's 4f shell in the core, it uses pslibrary's PAW files with an added f projector. That projector was set by agreement with VASP, so a repeat in VASP isn't wholly independent. "}, "run_times": ["melt and quench of 2 cells with the learned potential PET-MAD, 64 runs (163 atoms): 2,041 to 4,757 s each on 4 vCPUs (AMD EPYC, Intel Xeon).", "r²SCAN relaxation in our DFT code, 128 runs (163 atoms): 119 to 1,450 s each on 16 vCPUs (AMD EPYC, Intel Xeon).", "HSE06 single point in our DFT code, 4 runs (163 atoms): 458 to 1,595 s each on 16 vCPUs (AMD EPYC, Intel Xeon)."]}